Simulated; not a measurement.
{"formula": "MgW4O12", "space_group": "P1", "property": "effective masses", "method": {"name": "r²SCAN+U without spin–orbit coupling or phonons, as the bare bands' conductivity masses, averaged over each edge's carriers at 300 K", "program": "The DFT code and BoltzTraP2 26.3.1", "known_error": "We have no test on magnets, whose masses depend strongly on the functional and the U."}, "notes": ["A carrier's mass is the harmonic mean over directions.", "The distance to the next band is the least at one k-point, among the states within 0.1 eV of the edge.", "Spin–orbit coupling on its heavy atoms can change the masses markedly.", "The moments are held in their order, which a real crystal may have lost at 300 K. Another order, even of nearly the same energy, can halve or double a heavy mass.", "Values are capped at 50 mₑ. A heavier mass is only rough, and the interpolation's noise can make it far too light.", "These masses can depend strongly on the U, and with the same U two codes differed by a quarter in one of our tests. Real carriers in such a crystal may hop as small polarons, which are left out.", "The remaining notes are on the crystal's structure and ground state.", "The gap in r²SCAN+U may be too narrow, but a U on Mo or W can also open a gap in a crystal that is really a metal.", "The magnetic orders were compared without spin–orbit coupling, which is strong on W, and can change which is lowest.", "r²SCAN+U can choose the wrong magnetic order, or give one to a crystal that really has none.", "A U can give moments to a compound with one d electron that really has none, as it does the metal SrVO₃, and VO₂, whose ions really pair."], "caution": "The crystal's structure or ground state is in some doubt; see the notes after the results.", "values": {"electron_mass_mₑ": 1.3, "electron_masses_by_direction_mₑ": {"at 20° from [1−10]": 0.62, "at 23° from [110]": 1.4, "along c": 32}, "electron_density_of_states_mass_mₑ": 3.1, "effective_density_of_conduction_states_at_300_K_per_cm3": 1.4e+20, "distance_to_the_next_conduction_band_of_its_spin_eV": 0.15, "hole_mass_mₑ": 1.3, "hole_masses_by_direction_mₑ": {"at 10° from c": 0.74, "at 11° from [110]": 1.1, "at 3° from [1−10]": "over 50"}, "hole_density_of_states_mass_mₑ": 2.9, "effective_density_of_valence_states_at_300_K_per_cm3": 1.3e+20, "distance_to_the_next_valence_band_of_its_spin_eV": 0.16}, "structure": {"cell": {"a": 5.142, "b": 5.41, "c": 7.443, "alpha": 89.39, "beta": 89.9, "gamma": 90.19}, "sites": [["Mg", "1a", 0.004, -0.0034, 0.0026], ["W", "1a", 0.4913, 0.0405, 0.2688], ["W", "1a", 0.493, 0.0793, 0.757], ["W", "1a", 0.9778, 0.5308, 0.2635], ["W", "1a", 0.9873, 0.564, 0.7566], ["O", "1a", 0.0806, 0.5418, 0.5009], ["O", "1a", 0.1682, 0.2583, 0.1956], ["O", "1a", 0.1739, 0.2553, 0.8222], ["O", "1a", 0.2584, 0.7931, 0.2077], ["O", "1a", 0.2538, 0.7898, 0.8106], ["O", "1a", 0.3926, 0.0664, 0.5051], ["O", "1a", 0.6092, 0.0827, 0.0199], ["O", "1a", 0.6774, 0.3627, 0.3038], ["O", "1a", 0.6825, 0.3824, 0.7226], ["O", "1a", 0.7705, 0.8525, 0.3133], ["O", "1a", 0.7673, 0.8719, 0.7204], ["O", "1a", 0.8966, 0.6132, 0.0198]], "relaxed_in": "r²SCAN+U (U = 3 eV on W)", "starting_structure": "a calculated one from the Materials Project"}, "ground_state": {"method": "r²SCAN+U", "program": "dft", "energy_above_hull_meV_per_atom": 79, "magnetic_order": "antiferromagnetic"}, "notes_on_the_results": {"notes": ["Holes: 0.74 mₑ at 10° from c, 1.05 at 11° from [110] and 60 at 3° from [1−10], with a harmonic mean of 1.29. Their density-of-states mass, with all bands and valleys, is 2.92 mₑ. At the edge's own wavevector, the next band of its spin lies 0.23 eV lower. Among the states within 0.1 eV of the edge, that vertical distance falls to about 0.16 eV.", "The magnetic cell is twice as large as the crystal's primitive cell. That folds the bands, so the next band can be the same one, brought from another wavevector.", "The remaining notes are on the crystal's structure and ground state.", "In rougher runs, whose k-points may differ, another magnetic order has nearly the lowest one's energy, and a gap in r²SCAN+U that is about 0.3 eV narrower.", "The ground state's band edges weren't searched for again with spin–orbit coupling, so its gap with that may be too wide."]}, "run_times": {"this_property": ["r²SCAN+U single point with band energies, 6 runs (34 atoms, 96 k-points, spin-polarised): from 35 s (bands at 1 k-point) to 3.8 min (bands at 320 k-points) on 16 vCPUs (AMD EPYC), summing to 15 min.", "BoltzTraP2, band interpolation and Boltzmann transport (34 atoms, 10 bands, 587 irreducible k-points): 9 s on 4 vCPUs (AMD EPYC).", "Together these used 4.1 vCPU-hours."]}}